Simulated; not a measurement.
{"formula": "Na2Cd3Br8", "space_group": "C2/m", "property": "Bader charges", "method": {"name": "r²SCAN+rVV10, with Bader's analysis of the density", "program": "our DFT code", "known_error": "In our tests on over 100 crystals, our DFT code's and VASP's mean charges of an element differed by 0.01 e in the median, and by about 0.3 e at most, in perchlorates, where our DFT code's match a calculation with all the electrons."}, "notes": ["Sites are numbered by element in the order of the structure's list, and are given only where an element's atoms differ by 0.05 e or more.", "A Bader charge is not an oxidation state: in a salt it's usually smaller, and in an alloy it also counts how the atoms share the space.", "Our own script averages the atoms' charges, and gives any maximum of the density on a bond between two like atoms of a non-metal or metalloid to those atoms.", "The remaining notes are on the crystal's structure and ground state.", "The gap of a halide in r²SCAN+rVV10 is typically 25 to 35% too narrow, by our tests."], "caution": "The crystal's structure or ground state is in some doubt; see the notes after the results.", "structure": {"cell": {"a": 13.271, "b": 8.131, "c": 6.944, "beta": 91.53}, "sites": [["Na", "4i", 0.2743, 0, 0.9815], ["Cd", "2a", 0, 0, 0], ["Cd", "4h", 0, 0.2572, 0.5], ["Br", "4i", 0.117, 0, 0.3379], ["Br", "4i", 0.3784, 0, 0.6312], ["Br", "8j", 0.1208, 0.2348, 0.8344]], "relaxed_in": "r²SCAN+rVV10", "starting_structure": "a calculated one from the Alexandria database"}, "values": {"mean_charges_e": {"Na": 0.87, "Cd": 1.09, "Br": -0.63}, "charges_of_unlike_sites_e": {"Br1": -0.58, "Br2": -0.61, "Br3": -0.66}, "mean_basin_volumes_Å3": {"Na": 9.6, "Cd": 17.0, "Br": 37.7}}, "ground_state": {"method": "r²SCAN+rVV10", "program": "our DFT code", "energy_above_hull_meV_per_atom": 30, "magnetic_order": "none"}, "notes_on_the_results": {"notes": ["The remaining notes are on the crystal's structure and ground state.", "The crystal's relaxation moved far from the starting structure."]}, "run_times": {"this_property": ["Our DFT code, r²SCAN+rVV10 single point with Bader charges (13 atoms, 96 k-points): 18 s on 16 vCPUs (Intel Xeon)."]}}